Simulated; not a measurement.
{"formula": "K2Ti6O13", "space_group": "C2/m", "property": "relaxed structure and ground state", "method": {"name": "PBE", "program": "VASP 6.6.1", "in_general": "The crystal is relaxed with density functional theory in VASP, a plane-wave PAW code, using PBE, a GGA functional, with spin. DFT starts from a learned potential's guess (PET-MAD or PET-OMat) where that lies near the starting structure, and from the starting structure too where the guess goes far. A few collinear magnetic orders are tried wherever a moment survives, and the relaxation keeps the starting symmetry unless such an order lowers it. All this is at 0 K, for perfectly ordered crystals, without zero-point energy, spin–orbit coupling, a Hubbard U or long-range dispersion forces. VASP gives the energies, forces and stresses, and our own optimiser moves the atoms and the cell, with the stress corrected for the finite cutoff."}, "structure": {"cell": {"a": 15.797, "b": 3.812, "c": 9.223, "beta": 100.19}, "sites": [["K", "4i", 0.4556, 0, 0.2498], ["Ti", "4i", 0.1147, 0, 0.0958], ["Ti", "4i", 0.1715, 0, 0.4375], ["Ti", "4i", 0.2313, 0, 0.7766], ["O", "2a", 0, 0, 0], ["O", "4i", 0.0789, 0, 0.2898], ["O", "4i", 0.1348, 0, 0.6142], ["O", "4i", 0.1662, 0, 0.9138], ["O", "4i", 0.2396, 0, 0.2396], ["O", "4i", 0.2967, 0, 0.5715], ["O", "4i", 0.3577, 0, 0.8884]], "relaxed_in": "PBE", "starting_structure": "a measured one from the Crystallography Open Database", "before_relaxation": {"space_group": "C2/m", "cell": {"a": 15.582, "b": 3.82, "c": 9.112, "beta": 99.76}, "sites": [["K", "4i", 0.454, 0, 0.2474], ["Ti", "4i", 0.1142, 0, 0.098], ["Ti", "4i", 0.1716, 0, 0.4386], ["Ti", "4i", 0.2325, 0, 0.7762], ["O", "2a", 0, 0, 0], ["O", "4i", 0.0764, 0, 0.291], ["O", "4i", 0.133, 0, 0.616], ["O", "4i", 0.1677, 0, 0.917], ["O", "4i", 0.237, 0, 0.237], ["O", "4i", 0.2964, 0, 0.572], ["O", "4i", 0.3591, 0, 0.891]]}}, "values": {"volume_Å3_per_atom": 13.01, "density_g_per_cm3": 3.48, "formation_energy_eV_per_atom": -2.937, "band_gap_eV": 2.83, "least_direct_gap_eV": 2.92, "magnetic_order": "none"}, "measured": ["Measured at an unlisted temperature: a = 15.582 Å, b = 3.820 Å, c = 9.112 Å and β = 99.76° (Cid-Dresdner and Buerger, Zeitschrift für Kristallographie 117, 411, 1962; COD 9008090). The relaxed volume is 2.3% larger. In the measured cell, the relaxed fractional coordinates put every atom within 0.05 Å of its measured place."], "notes_on_the_results": {"notes": ["Relaxed K₂Ti₆O₁₃: space group C2/m, 21 atoms in the primitive cell, 13.01 Å³ per atom, 3.48 g/cm³", "Neighbours: K has 8 O at 2.70 to 3.16 Å [3 more O at 3.40 to 3.42 Å]. Ti1, Ti2 and Ti3 have 6 O at 1.77 to 2.31 Å [TiO₆ octahedron, uneven bonds, angles 77 to 109°]. O1 has 2 Ti at 1.87 Å (180° apart) and 4 K at 3.16 Å. O2 and O3 have 2 Ti at 1.81 to 1.97 Å (111° apart) and 2 K at 2.70 to 2.81 Å. O4 has 2 Ti at 1.77 and 1.99 Å (169° apart) and 2 K at 2.93 Å. O5 and O6 have 4 Ti at 1.97 to 2.31 Å. O7 has 3 Ti (2 at 1.95 and 1 at 2.08 Å). The shortest Ti–Ti distance is 3.10 Å, K–Ti 3.49 Å and K–K 3.81 Å.", "Formation energy: −2.937 eV per atom, from bcc K (space group Im-3m), hcp Ti (space group P6_3/mmc) and O₂ molecules.", "Magnetism: no moments survive from a start with parallel spins.", "Band gap (PBE): 2.83 eV, indirect, from the zone-boundary point k = (0.5, 0.5, −0.5) to Γ. The least direct gap is 2.92 eV, at the zone-boundary point k = (0.5, 0.5, 0). Here k is in the reciprocal axes of the conventional cell."]}, "run_times": {"this_calculation": ["VASP, PBE single point, 2 runs (21 atoms): 80 s (25 k-points, spin-polarised, light settings) and 2.3 min (80 k-points) on 32 vCPUs (Intel Xeon).", "The learned potential PET-OMat, finite-difference Hessian to precondition DFT's relaxation (21 atoms): 10 s on 4 vCPUs (Intel Xeon).", "VASP, PBE relaxation (21 atoms, 25 k-points, 3 steps): 1.9 min on 32 vCPUs (Intel Xeon).", "VASP, PBE single point with band energies (21 atoms, 36 k-points, bands at 133 k-points): 7.5 min on 32 vCPUs (Intel Xeon).", "Together these used 7.0 vCPU-hours."]}}